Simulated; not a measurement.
{"material": "amorphous Sb₃₉Ge₅Se₅₆", "family": "selector and phase-change alloys", "design": {"base": "Se", "second": "Ge", "second_percent": 5, "third": "Sb", "third_percent": 39, "fourth": null, "fourth_percent": 0}, "nominal_atomic_percent": {"Ge": 5.0, "Sb": 39.0, "Se": 56.0}, "method": "One cell of this glass, which learned potentials quenched from the melt and DFT then relaxed. One cell's values scatter about the glass's. The melts were cooled under a load, which was chosen to bring six trial glasses near their measured densities. So fast a quench leaves more disorder than a real glass has, and the composition may really crystallise or unmix. VASP then calculated the cells in r²SCAN+rVV10 at one k-point, without spin. A cell counts as relaxed if no force is over 0.15 eV/Å. A learned potential proposes how the ions follow a strain or a field, and directions in which it slides are pinned. That can leave one cell's modulus a fifth too high. The moduli are Voigt's averages, an upper bound. Neighbours are counted within 0.4 Å of the sum of their covalent radii but not across four-membered rings, and their means are over the atoms. The mean bond length averages each kind of bond's median. The formation energy is from the elements' crystals and molecules, whose runs had their own cutoff and k-meshes, with no correction. The electrons' responses are plain r²SCAN's. The spectrum is of independent electrons on a finer mesh, with the empty bands raised by HSE06's shift. Tauc's line is fitted where α is 100,000 to 400,000 per cm. The index is at 1550 nm, from that spectrum alone. The index leaves out the defects' absorption, below the Tauc gap or under 0.25 eV in r²SCAN. A nearly gapless cell's index can be a fifth from the others'.", "check_against_measurements": {"summary": "Against measurements on chalcogenide films and glasses, this method's mean error, and its root-mean-square error in a change, were: density 3% low and 4% (32 cases, and 1 with no value); Young's modulus 14% low and 20% (32 cases); index 7% high and 11% (18 cases); dielectric constant κ 4% high and 24% (8 cases, and 2 with no value); Tauc gap 22% low and 29% (27 cases). Over amorphous materials of all sorts, they were 1% high and 2% for 50 bond lengths, and 1% high and 13% for 53 coordination numbers. Between like materials the Tauc gap did no better than predicting no change. There were too few cases to judge dielectric constant κ. No formation energy or thermal conductivity was compared.", "properties": {"density": {"bar": "met", "least_change_taken_as_resolved": "10%"}, "Young's modulus": {"bar": "missed, with an error in a change of 20%, against a bar of 13% and 44% for predicting no change", "least_change_taken_as_resolved": "22%"}, "refractive index": {"bar": "missed, with an error in a change of 11%, against a bar of 3.5% and 22% for predicting no change", "least_change_taken_as_resolved": "13%"}, "mean bond length": {"bar": "missed, with an error in a change of 2.7% among films, against a bar of 2% and 22% for predicting no change", "least_change_taken_as_resolved": "4%"}, "mean coordination number": {"bar": "missed, with an error in a change of 13% (15% among films), against a bar of 10% and 69% for predicting no change", "least_change_taken_as_resolved": "17%"}}, "failed": {"Tauc gap, between like materials": "an error in a change of 29%, against a bar of 9% and 24% for predicting no change"}}, "atoms_in_the_cell": {"Ge": 5, "Sb": 38, "Se": 55}, "density_g_per_cm3": 5.159, "youngs_modulus_gpa": 19.346, "mean_coordination": 2.551, "mean_bond_length_angstrom": 2.622, "formation_energy_ev_per_atom": -0.169, "refractive_index": 3.346, "tauc_gap_ev": 1.179, "bulk_modulus_gpa": 16.303, "shear_modulus_gpa": 7.428, "hse06_gap_between_levels_at_gamma_ev": 1.333, "failures": ["It gave no response to a field. The electrons didn't reach self-consistency."], "structure_from_the_learned_potential": {"cubic_cell_side_angstrom": 14.345, "positions_angstrom": {"Ge": [[2.946, 6.469, 4.225], [6.319, 1.521, 9.211], [11.039, 10.07, 0.19], [6.068, 1.171, 6.068], [5.259, 8.574, 10.236]], "Sb": [[1.156, 12.638, 5.52], [0.982, 9.151, 7.714], [10.56, 5.608, 4.92], [5.01, 8.049, 3.614], [1.654, 3.257, 5.59], [9.789, 10.878, 7.505], [6.895, 0.337, 2.01], [11.204, 13.581, 0.549], [2.873, 4.426, 13.465], [5.156, 2.605, 1.488], [12.978, 1.422, 2.971], [7.175, 11.69, 11.205], [6.785, 6.774, 5.568], [10.855, 6.144, 10.409], [14.121, 13.906, 11.428], [14.166, 6.656, 6.521], [6.656, 4.478, 3.089], [1.418, 10.488, 10.851], [9.973, 13.253, 4.028], [14.236, 7.511, 13.11], [4.732, 12.304, 4.119], [8.547, 4.32, 0.875], [13.645, 3.973, 11.226], [11.606, 10.829, 10.776], [3.504, 7.305, 13.897], [1.19, 13.387, 1.497], [4.074, 12.4, 13.168], [2.78, 1.87, 10.205], [9.932, 0.067, 6.708], [0.118, 5.813, 2.518], [11.339, 6.455, 0.444], [3.664, 11.781, 6.77], [5.727, 5.233, 10.047], [7.503, 9.88, 13.476], [7.919, 10.109, 4.158], [8.815, 3.956, 7.838], [13.672, 0.895, 7.636], [8.63, 1.414, 13.133]], "Se": [[8.73, 7.115, 3.836], [10.442, 10.698, 4.653], [12.92, 1.18, 0.341], [5.693, 6.566, 1.635], [13.779, 4.214, 4.636], [12.788, 11.577, 14.113], [2.748, 4.462, 10.814], [4.511, 7.039, 8.6], [11.937, 7.693, 5.525], [5.32, 2.981, 7.572], [8.852, 6.825, 14.332], [12.548, 1.1, 9.956], [3.238, 9.228, 6.442], [3.642, 13.979, 0.847], [6.458, 13.93, 7.843], [0.553, 3.19, 7.968], [2.034, 7.685, 11.674], [9.454, 12.244, 10.039], [6.346, 3.662, 13.758], [3.964, 10.59, 10.29], [11.77, 8.584, 1.882], [6.879, 13.965, 13.769], [1.224, 1.169, 3.013], [11.717, 1.899, 6.22], [10.571, 9.039, 12.382], [7.177, 9.199, 6.468], [11.69, 12.661, 7.565], [0.832, 7.723, 4.267], [0.223, 4.86, 13.643], [13.509, 6.471, 10.283], [10.512, 14.066, 12.463], [7.844, 1.857, 4.722], [9.193, 1.462, 1.453], [1.929, 11.562, 3.271], [11.203, 4.159, 12.155], [11.185, 4.74, 2.458], [5.102, 1.207, 11.204], [12.641, 13.251, 3.589], [11.274, 4.597, 8.368], [1.447, 1.344, 12.374], [7.305, 12.429, 5.166], [5.269, 10.572, 0.297], [1.294, 8.005, 0.971], [11.366, 9.155, 8.777], [1.725, 11.311, 13.363], [4.221, 0.503, 4.698], [5.796, 7.017, 12.025], [1.378, 12.959, 9.629], [2.498, 4.714, 2.62], [7.35, 9.521, 9.742], [13.959, 10.679, 6.192], [8.475, 2.27, 9.854], [9.034, 11.182, 0.843], [8.042, 6.113, 9.042], [2.882, 5.434, 6.376]]}}, "structure_relaxed_by_dft": {"cubic_cell_side_angstrom": 14.429, "positions_angstrom": {"Ge": [[2.937, 6.506, 4.141], [6.324, 1.578, 9.298], [11.043, 10.105, 0.37], [6.046, 1.188, 6.154], [5.358, 8.669, 10.23]], "Sb": [[1.219, 12.721, 5.542], [1.006, 9.187, 7.639], [10.585, 5.642, 4.844], [5.005, 8.131, 3.661], [1.502, 3.222, 5.659], [10.351, 10.702, 8.074], [6.817, 0.443, 2.221], [11.19, 13.645, 0.602], [2.769, 4.405, 13.511], [5.13, 2.737, 1.6], [13.02, 1.531, 2.872], [7.494, 11.78, 11.073], [6.807, 6.923, 5.655], [10.886, 6.034, 10.623], [14.202, 13.861, 11.482], [14.247, 6.606, 6.371], [6.735, 4.641, 3.056], [1.618, 10.601, 10.692], [10.005, 13.39, 4.03], [14.004, 7.8, 12.654], [4.876, 12.494, 4.129], [8.588, 4.368, 0.803], [13.729, 3.797, 11.571], [12.721, 10.293, 11.428], [3.223, 7.362, 13.925], [1.2, 13.54, 1.42], [4.13, 12.608, 13.133], [2.768, 1.84, 10.242], [10.017, 14.291, 6.809], [0.09, 6.178, 2.232], [11.344, 6.56, 0.363], [3.718, 11.809, 6.742], [5.745, 5.314, 10.126], [7.575, 10.056, 13.465], [7.954, 10.208, 4.214], [8.888, 3.917, 7.936], [13.654, 0.934, 7.766], [8.555, 1.344, 13.364]], "Se": [[8.738, 7.229, 3.866], [10.456, 10.859, 4.484], [12.882, 1.176, 0.242], [5.734, 6.671, 1.666], [13.841, 4.274, 4.596], [12.838, 11.6, 0.065], [2.604, 4.419, 10.859], [4.577, 7.123, 8.609], [11.977, 7.688, 5.618], [5.365, 3.035, 7.636], [8.822, 6.845, 14.31], [12.581, 1.041, 10.128], [3.324, 9.266, 6.408], [3.633, 14.162, 0.738], [6.363, 14.049, 7.958], [0.453, 3.264, 8.056], [1.968, 7.82, 11.64], [9.92, 12.155, 10.212], [6.317, 3.671, 13.903], [4.221, 10.765, 10.198], [11.665, 8.543, 2.034], [6.858, 13.961, 14.107], [1.176, 1.263, 2.905], [11.631, 1.866, 6.376], [10.698, 9.047, 12.65], [7.243, 9.318, 6.542], [11.958, 12.647, 7.418], [0.869, 7.82, 4.227], [0.193, 4.59, 13.929], [13.566, 6.273, 10.416], [10.364, 14.057, 12.592], [7.848, 1.839, 4.831], [9.136, 1.53, 1.554], [1.989, 11.782, 3.231], [11.233, 4.084, 12.402], [11.196, 4.801, 2.415], [5.125, 1.36, 11.311], [12.663, 13.468, 3.56], [11.338, 4.526, 8.551], [1.496, 1.221, 12.401], [7.342, 12.538, 5.265], [5.228, 10.597, 0.031], [1.101, 8.253, 0.816], [12.167, 9.096, 9.149], [1.716, 11.565, 13.19], [4.193, 0.562, 4.772], [5.642, 7.095, 12.061], [1.273, 13.046, 9.515], [2.415, 4.934, 2.397], [7.591, 9.422, 9.932], [14.163, 10.646, 5.971], [8.504, 2.282, 9.946], [9.032, 11.28, 0.88], [8.101, 6.096, 9.159], [2.912, 5.388, 6.258]]}}, "run_times": ["melt and quench on a learned NEP in LAMMPS, and an anneal on PET-MAD-S 1.6, 6 runs (98 to 102 atoms): 1,221 to 1,324 s each on 4 vCPUs (AMD EPYC).", "r²SCAN+rVV10 relaxation in VASP, 6 runs (98 to 102 atoms): 590 to 1,713 s each on 16 vCPUs (AMD EPYC, Intel Xeon).", "r²SCAN response to a field in VASP, with no result: 7,030 s on 16 vCPUs (AMD EPYC).", "r²SCAN+rVV10 elastic constants in VASP, 5 runs (98 to 102 atoms): 933 to 1,772 s each on 16 vCPUs (AMD EPYC).", "HSE06 levels in VASP, 3 runs (98 to 102 atoms): 206 to 250 s each on 16 vCPUs (AMD EPYC).", "r²SCAN optical spectrum in VASP, 3 runs (98 to 102 atoms): 346 to 691 s each on 16 vCPUs (AMD EPYC, Intel Xeon).", "r²SCAN response to a field in VASP, 2 runs (98 to 102 atoms): 1,951 to 4,708 s each on 16 vCPUs (AMD EPYC, Intel Xeon).", "r²SCAN+rVV10 force constants in VASP, 2 runs (98 to 102 atoms): 429 to 544 s each on 16 vCPUs (AMD EPYC, Intel Xeon)."]}